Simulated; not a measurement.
{"formula": "RbNdTe2", "space_group": "R-3m", "property": "electric field gradients and quadrupole couplings", "method": {"name": "r²SCAN+rVV10", "program": "our DFT code", "known_error": "In our tests on 74 crystals, 83 quadrupole couplings of various elements lay typically 10% from the measured ones, and within 25% four times in five, though small ones can be far off."}, "notes": ["The gradients are for atoms at rest. Vzz is the tensor's principal value of largest size. A coupling is the size of eQVzz/h, for the isotope's tabulated quadrupole moment Q (Stone, IAEA, INDC(NDS)-0833, 2021).", "Spin–orbit coupling is left out, which can move the gradients at and beside Te. In our tests it moved some heavy elements' by next to nothing, and Bi's in Bi₂Se₃ by over half.", "Any hyperfine field from the 4f moments of Nd is left out.", "The remaining notes are on the crystal's structure and ground state.", "Nd is calculated as trivalent, with its 4f electrons held in the core, so their moment and levels are left out. Its PAW file is pslibrary's, regenerated with an added f projector that was set by agreement with VASP.", "The gap in r²SCAN+rVV10 is typically 20 to 30% too narrow, by our tests.", "With spin–orbit coupling a gap in r²SCAN+rVV10 is usually too narrow, so it needn't be nearer the real one than the gap without.", "The ground state's values with spin–orbit coupling are our DFT code's without it, plus the changes that VASP finds in r²SCAN, since our DFT code can't add it with our PAW files that hold 4f electrons in the core."], "caution": "The crystal's structure or ground state is in some doubt; see the notes after the results.", "structure": {"cell": {"a": 4.608, "c": 25.35}, "sites": [["Rb", "3a", 0, 0, 0], ["Nd", "3b", 0, 0, 0.5], ["Te", "6c", 0, 0, 0.2361]], "relaxed_in": "r²SCAN+rVV10", "starting_structure": "a measured one from the Crystallography Open Database"}, "values": {"sites": {"Rb": {"Vzz_1e21_V_per_m2": -2.83, "asymmetry": 0.0, "Vzz_axis": "along c", "isotope": "87Rb", "quadrupole_coupling_size_MHz": 9.14, "highest_NQR_line_MHz": 4.57}, "Nd": {"Vzz_1e21_V_per_m2": null}, "Te": {"Vzz_1e21_V_per_m2": -0.084, "asymmetry": 0.0}}}, "ground_state": {"method": "r²SCAN+rVV10", "program": "our DFT code", "energy_above_hull_meV_per_atom": 0, "magnetic_order_without_4f_moments": "none"}, "notes_on_the_results": {"notes": ["In 10²¹ V/m², Vzz comes out as +0.61 (asymmetry 0.00) at Nd. That isn't given as a value, since the 4f electrons are frozen as a round shell, which leaves out their own gradient.", "The remaining notes are on the crystal's structure and ground state.", "The ground state's band edges weren't searched for again with spin–orbit coupling, so its gap with that may be too wide."]}, "run_times": {"this_property": ["Our DFT code, r²SCAN+rVV10 single point with electric field gradients (4 atoms, 256 k-points): 9 s on 4 vCPUs (AMD EPYC)."]}}